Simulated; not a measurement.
{"formula": "Cu2MgSbS4", "space_group": "I-42m", "property": "Mössbauer parameters", "of": {"nucleus": "121Sb"}, "method": {"name": "r²SCAN", "program": "dft", "known_error": "In our tests its isomer shifts missed 16 measured ones by 0.5 mm/s on average, and its quadrupole couplings missed 83 measured ones of various elements, three of them Sb's, by 10% in the median."}, "notes": ["The parameters are for atoms at rest. Velocities are for the γ ray of 37.13 keV. The coupling is eQVzz, for the ground level's tabulated quadrupole moment Q of −543 mb (Stone, IAEA, INDC(NDS)-0833, 2021).", "The isomer shift is against InSb, from the density at the nucleus by a straight line that is fitted to the measured shifts of 16 sites. In our tests that line put InSb itself at +0.47 mm/s, and not at zero. How well it ranks similar crystals hasn't been tested.", "Spin–orbit coupling is left out, which can move the gradients at and beside Sb. In our tests it moved some heavy elements' by next to nothing, and Bi's in Bi₂Se₃ by over half."], "structure": {"cell": {"a": 5.576, "c": 10.96}, "sites": [["Cu", "4d", 0, 0.5, 0.25], ["Mg", "2a", 0, 0, 0], ["Sb", "2b", 0, 0, 0.5], ["S", "8i", 0.2417, 0.2417, 0.1407]], "relaxed_in": "r²SCAN", "starting_structure": "a calculated one from the Alexandria database"}, "values": {"sites": {"Sb": {"isomer_shift_mm_per_s": -5.63, "quadrupole_coupling_mm_per_s": -1.26, "Vzz_1e21_V_per_m2": 2.88, "asymmetry": 0, "Vzz_axis": "along c"}}}, "ground_state": {"method": "r²SCAN", "program": "dft", "energy_above_hull_meV_per_atom": 121, "magnetic_order": "none"}, "notes_on_the_results": {"notes": ["By Löwdin's projections, Sb's valence shell holds 1.80 s and 2.38 p electrons, of which the p orbital along the axis of Vzz holds 0.76 electrons, and the two across it 0.81 each on average. These counts move charge from anions to cations, so they compare only between sites with like neighbours, and to about 0.03 electron. In our tests an imbalance of under 0.2 electron followed the gradient poorly. In a few test crystals an s electron was worth about −19 mm/s of shift, and a p electron +1."]}, "run_times": {"this_property": ["r²SCAN single point with electric field gradients (8 atoms, 15×15×15 k-mesh): 12 s on 16 vCPUs (AMD EPYC).", "r²SCAN single point with electric field gradients (8 atoms, 1,024 k-points): 16 s on 4 vCPUs (AMD EPYC).", "r²SCAN single point (8 atoms, 600 k-points): 16 s on 4 vCPUs (AMD EPYC).", "Together these used 5.3 vCPU-minutes."]}}